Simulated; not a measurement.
{"formula": "ZrSnS3", "space_group": "Pnma", "property": "the optical frequencies, with the atoms that move in each", "method": {"name": "lattice dynamics at Γ, starting from the crystal as relaxed in r²SCAN0", "program": "our DFT code", "run_in": "r²SCAN0", "as_run": ["Our DFT code calculated the vibrations at Γ by perturbation theory in r²SCAN0, for the relaxed crystal. The force constants come from a coarser k-mesh than usual, and are corrected by the change that r²SCAN shows between the two."], "in_general": "The harmonic frequencies at the zone centre of the primitive cell are calculated in the ground state's own method and magnetic order, for a metal or an insulator. They leave out the longitudinal shift, anharmonicity and the rest of the zone, so they can't show that a crystal is stable. Against 15 or more crystals' measurements, r²SCAN's and HSE06's highest frequency was typically 2 or 3% off, more if soft. Our DFT code gives the force constants, or VASP the forces on displaced atoms, from which our own scripts take them. The scripts impose the crystal's symmetry and the acoustic sum rule, and find the modes."}, "notes": ["Our DFT code calculated the vibrations at Γ by perturbation theory in r²SCAN0, for the relaxed crystal. The force constants come from a coarser k-mesh than usual, and are corrected by the change that r²SCAN shows between the two."], "structure": {"cell": {"a": 9.426, "b": 3.73, "c": 14.259}, "sites": [["Zr", "4c", 0.1568, 0.25, 0.0508], ["Sn", "4c", 0.0557, 0.25, 0.6672], ["S", "4c", 0.0153, 0.25, 0.8957], ["S", "4c", 0.1762, 0.25, 0.4978], ["S", "4c", 0.2671, 0.25, 0.2128]], "relaxed_in": "r²SCAN0", "starting_structure": "a measured one from the Crystallography Open Database"}, "values": {"lowest_optical_vibration_at_Γ_in_cm⁻¹": 28, "highest_vibration_at_Γ_without_the_longitudinal_shift_in_cm⁻¹": 347}, "notes_on_the_results": {"notes": ["Optical vibrations at Γ in cm⁻¹, each with the element that has the largest share of its kinetic energy: 28 (39% Sn), 30 (39% Sn), 33 (81% Sn), 38 (81% Sn), 43 (75% Sn), 51 (47% Sn), 51 (74% Sn), 55 (75% Sn), 61 (54% Zr), 65 (64% Zr), 68 (47% Zr), 74 (47% Sn), 74 (46% Sn), 75 (46% Sn), 84 (75% Sn), 86 (79% Zr), 86 (79% Zr), 126 (44% Sn), 127 (47% Sn), 163 (47% Zr), 165 (54% Zr), 173 (71% S), 173 (69% S), 196 (88% S), 196 (87% S), 210 (87% S), 216 (83% S), 223 (87% S), 230 (89% S), 230 (90% S), 231 (89% S), 231 (89% S), 233 (89% S), 243 (100% S), 243 (100% S), 246 (73% S), 253 (99% S), 253 (100% S), 259 (71% S), 264 (84% S), 267 (88% S), 270 (83% S), 274 (99% S), 276 (84% S), 286 (97% S), 297 (79% S), 299 (75% S), 306 (78% S), 311 (87% S), 317 (78% S), 320 (85% S), 320 (59% S), 332 (96% S), 332 (96% S), 337 (86% S), 346 (73% S), 347 (64% S). In a polar crystal these are the transverse frequencies.", "Each element's frequency in cm⁻¹, if one of its atoms moved in every primitive cell, all in step, with the other atoms held, as a root mean square over sites and directions: Zr 174, Sn 115 and S 249. That leaves out the forces between an atom and its own copies, the nearest 3.7 Å away, so an atom that moved alone could be far faster. The root mean square of all the frequencies at Γ, with the three acoustic ones as zero, is 215 cm⁻¹."]}, "run_times": {"this_calculation": ["Our DFT code, r²SCAN0 DFPT Γ-point phonons with their ground state (20 atoms, 10 k-points): 48 min on 32 vCPUs (Intel Xeon).", "Our DFT code, r²SCAN DFPT Γ-point phonons with their ground state, 2 runs (20 atoms): 78 s (10 k-points) and 4.6 min (60 k-points) on 16 vCPUs (Intel Xeon).", "Together these used 27 vCPU-hours."]}}